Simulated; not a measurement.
{"formula": "NdCo2Al8", "space_group": "Pbam", "property": "electric field gradients and quadrupole couplings", "method": {"name": "r²SCAN", "program": "our DFT code", "known_error": "In our tests on 74 crystals, 83 quadrupole couplings of various elements lay typically 10% from the measured ones, and within 25% four times in five, though small ones can be far off."}, "notes": ["The gradients are for atoms at rest. Vzz is the tensor's principal value of largest size. A coupling is the size of eQVzz/h, for the isotope's tabulated quadrupole moment Q (Stone, IAEA, INDC(NDS)-0833, 2021). A site's number counts its element's sites in the structure's order.", "In our tests on five metals of lanthanides with 4f in the core, each relaxed in both codes, our DFT code's and VASP's gradients at atoms other than the lanthanide and Pt differed by up to a quarter, and small ones and their asymmetries by more.", "Any hyperfine field from the 4f moments of Nd is left out.", "The remaining notes are on the crystal's structure and ground state.", "Nd is calculated as trivalent, with its 4f electrons held in the core, so their moment and levels are left out. Its PAW file is pslibrary's, regenerated with an added f projector that was set by agreement with VASP."], "caution": "Some of these results are doubtful; see the notes after them.", "structure": {"cell": {"a": 12.395, "b": 14.299, "c": 3.978}, "sites": [["Nd", "4g", 0.1592, 0.1816, 0], ["Co", "4g", 0.0345, 0.5944, 0], ["Co", "4g", 0.1516, 0.9037, 0], ["Al", "2a", 0, 0, 0], ["Al", "2d", 0, 0.5, 0.5], ["Al", "4g", 0.0962, 0.7472, 0], ["Al", "4g", 0.1593, 0.4559, 0], ["Al", "4h", 0.027, 0.8683, 0.5], ["Al", "4h", 0.0463, 0.3213, 0.5], ["Al", "4h", 0.1586, 0.6202, 0.5], ["Al", "4h", 0.1689, 0.0076, 0.5], ["Al", "4h", 0.236, 0.8284, 0.5]], "relaxed_in": "r²SCAN", "starting_structure": "a calculated one from the Materials Project"}, "values": {"sites": {"Nd": {"Vzz_1e21_V_per_m2": null}, "Co1": {"Vzz_1e21_V_per_m2": -2.5, "asymmetry": 0.62, "isotope": "59Co", "quadrupole_coupling_size_MHz": 25.4, "highest_NQR_line_MHz": 5.22}, "Co2": {"Vzz_1e21_V_per_m2": -3.59, "asymmetry": 0.25, "isotope": "59Co", "quadrupole_coupling_size_MHz": 36.4, "highest_NQR_line_MHz": 7.76}, "Al1": {"Vzz_1e21_V_per_m2": -4.1, "asymmetry": 0.01, "Vzz_axis": "towards a neighbouring Co", "isotope": "27Al", "quadrupole_coupling_size_MHz": 14.5, "highest_NQR_line_MHz": 4.36}, "Al2": {"Vzz_1e21_V_per_m2": 4.01, "asymmetry": 0.43, "Vzz_axis": "at 89° to its shortest bond (to Co)", "isotope": "27Al", "quadrupole_coupling_size_MHz": 14.2, "highest_NQR_line_MHz": 4.13}, "Al3": {"Vzz_1e21_V_per_m2": -4.15, "asymmetry": 0.04, "Vzz_axis": "towards a neighbouring Co", "isotope": "27Al", "quadrupole_coupling_size_MHz": 14.7, "highest_NQR_line_MHz": 4.41}, "Al4": {"Vzz_1e21_V_per_m2": -3.92, "asymmetry": 0.25, "Vzz_axis": "towards a neighbouring Co", "isotope": "27Al", "quadrupole_coupling_size_MHz": 13.9, "highest_NQR_line_MHz": 4.12}, "Al5": {"Vzz_1e21_V_per_m2": 1.18, "asymmetry": 0.07, "Vzz_axis": "at 88° to its shortest bond (to Co)", "isotope": "27Al", "quadrupole_coupling_size_MHz": 4.19, "highest_NQR_line_MHz": 1.25}, "Al6": {"Vzz_1e21_V_per_m2": 1.57, "asymmetry": 0.31, "Vzz_axis": "at 87° to its shortest bond (to Co)", "isotope": "27Al", "quadrupole_coupling_size_MHz": 5.56, "highest_NQR_line_MHz": 1.64}, "Al7": {"Vzz_1e21_V_per_m2": 1.81, "asymmetry": 0.43, "Vzz_axis": "at 86° to its shortest bond (to Co)", "isotope": "27Al", "quadrupole_coupling_size_MHz": 6.42, "highest_NQR_line_MHz": 1.86}, "Al8": {"Vzz_1e21_V_per_m2": 2.35, "asymmetry": 0.14, "Vzz_axis": "at 83° to its shortest bond (to Co)", "isotope": "27Al", "quadrupole_coupling_size_MHz": 8.33, "highest_NQR_line_MHz": 2.49}, "Al9": {"Vzz_1e21_V_per_m2": 2.52, "asymmetry": 0.15, "Vzz_axis": "at 84° to its shortest bond (to Co)", "isotope": "27Al", "quadrupole_coupling_size_MHz": 8.95, "highest_NQR_line_MHz": 2.67}}}, "ground_state": {"method": "r²SCAN", "program": "our DFT code", "energy_above_hull_meV_per_atom": 0, "magnetic_order_without_4f_moments": "none"}, "notes_on_the_results": {"notes": ["In 10²¹ V/m², Vzz comes out as −9.27 (asymmetry 0.43) at Nd. That isn't given as a value, since the 4f electrons are frozen as a round shell, which leaves out their own gradient.", "By Löwdin's projections, Al1's p orbital along the axis of Vzz holds 0.84 electrons, and the two across it 0.68 each on average; Al2's p orbital along the axis of Vzz holds 0.64 electrons, and the two across it 0.83 each on average; Al3's p orbital along the axis of Vzz holds 0.84 electrons, and the two across it 0.68 each on average. These counts move charge from anions to cations, so they compare only between sites with like neighbours, and to about 0.03 electron. In our tests an imbalance of under 0.2 electron followed the gradient poorly.", "At Co1 and Co2, a coarser mesh of k-points may change the gradient by up to a quarter, or by 0.04 × 10²¹ V/m² where it is small."]}, "run_times": {"this_property": ["Our DFT code, r²SCAN single point with electric field gradients, 2 runs (44 atoms): 35 s (108 k-points) and 40 s (162 k-points) on 16 vCPUs (AMD EPYC).", "Our DFT code, r²SCAN single point (44 atoms, 132 k-points): 58 s on 16 vCPUs (AMD EPYC).", "Together these used 35 vCPU-minutes."]}}